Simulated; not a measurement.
{"formula": "Ce2Ni3BeSi4", "space_group": "P-4m2", "property": "Bader charges", "method": {"name": "r²SCAN, with Bader's analysis of the density", "program": "our DFT code", "known_error": "In our tests on over 100 crystals, our DFT code's and VASP's mean charges of an element differed by 0.01 e in the median, and by about 0.3 e at most, in perchlorates, where our DFT code's match a calculation with all the electrons."}, "notes": ["Sites are numbered by element in the order of the structure's list, and are given only where an element's atoms differ by 0.05 e or more.", "A Bader charge is not an oxidation state: in a salt it's usually smaller, and in an alloy it also counts how the atoms share the space.", "Our own script averages the atoms' charges, and gives any maximum of the density on a bond between two like atoms of a non-metal or metalloid to those atoms.", "Electrons between the atoms, as in an electride, count as an atom's unless the density has a maximum there.", "The remaining notes are on the crystal's structure and ground state.", "r²SCAN leaves the 4f electron of trivalent Ce at the Fermi level, which can make an insulator a metal. A partly filled 4f shell has several states in r²SCAN, and a calculation can end in one that is up to 0.1 eV per atom above the lowest."], "values": {"mean_charges_e": {"Ce": 1.5, "Ni": -0.82, "Be": 1.37, "Si": -0.48}, "charges_of_unlike_sites_e": {"Ni1": -0.67, "Ni2": -0.9, "Si1": 0.12, "Si2": 0.11, "Si3": -1.07}, "mean_basin_volumes_Å3": {"Ce": 18.5, "Ni": 14.4, "Be": 3.4, "Si": 16.7}}, "structure": {"cell": {"a": 3.984, "c": 9.482}, "sites": [["Ce", "2g", 0, 0.5, 0.2483], ["Ni", "1a", 0, 0, 0], ["Ni", "2g", 0, 0.5, 0.6238], ["Be", "1b", 0.5, 0.5, 0], ["Si", "1c", 0.5, 0.5, 0.5], ["Si", "1d", 0, 0, 0.5], ["Si", "2g", 0, 0.5, 0.8704]], "relaxed_in": "r²SCAN", "starting_structure": "a calculated one from the Alexandria database"}, "ground_state": {"method": "r²SCAN", "program": "our DFT code", "energy_above_hull_meV_per_atom": 11, "magnetic_order": "none"}, "run_times": {"this_property": ["Our DFT code, r²SCAN single point with Bader charges (10 atoms, 588 k-points): 94 s on 4 vCPUs (Intel Xeon)."]}}